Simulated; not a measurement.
{"formula": "RbCr4O8", "space_group": "I4/m", "property": "Bader charges", "method": {"name": "r²SCAN+U (U = 1 eV on Cr), with Bader's analysis of the density", "program": "our DFT code", "known_error": "In our tests on over 100 crystals, our DFT code's and VASP's mean charges of an element differed by 0.01 e in the median, and by about 0.3 e at most, in perchlorates, where our DFT code's match a calculation with all the electrons."}, "notes": ["Sites are numbered by element in the order of the structure's list, and are given only where an element's atoms differ by 0.05 e or more.", "A Bader charge is not an oxidation state: in a salt it's usually smaller, and in an alloy it also counts how the atoms share the space.", "Our own script averages the atoms' charges, and gives any maximum of the density on a bond between two like atoms of a non-metal or metalloid to those atoms.", "Electrons between the atoms, as in an electride, count as an atom's unless the density has a maximum there.", "The remaining notes are on the crystal's structure and ground state.", "r²SCAN+U can choose the wrong magnetic order, or give one to a crystal that really has none."], "caution": "The crystal's structure or ground state is in some doubt; see the notes after the results.", "values": {"mean_charges_e": {"Rb": 0.88, "Cr": 2.02, "O": -1.12}, "charges_of_unlike_sites_e": {"O1": -1.08, "O2": -1.15}, "mean_basin_volumes_Å3": {"Rb": 20.7, "Cr": 7.1, "O": 11.7}}, "structure": {"cell": {"a": 9.82, "c": 2.963}, "sites": [["Rb", "2a", 0, 0, 0], ["Cr", "8h", 0.1533, 0.3375, 0], ["O", "8h", 0.0385, 0.663, 0], ["O", "8h", 0.2947, 0.6556, 0]], "relaxed_in": "r²SCAN+U (U = 1 eV on Cr)", "starting_structure": "a measured one from the Crystallography Open Database"}, "ground_state": {"method": "r²SCAN+U", "program": "our DFT code", "energy_above_hull_meV_per_atom": 19, "magnetic_order": "ferromagnetic"}, "notes_on_the_results": {"notes": ["The remaining notes are on the crystal's structure and ground state.", "The crystal's relaxation began in space group C2/m with 13 atoms in the primitive cell, and ended within 0.03 Å of the higher symmetry of space group I4/m.", "The crystal comes out as a metal with its U, which suits insulators: a U favours moments, and an order of charges or orbitals that would open a gap can be missed."]}, "run_times": {"this_property": ["Our DFT code, r²SCAN+U single point with Bader charges (13 atoms, 640 k-points, spin-polarised): 58 s on 16 vCPUs (AMD EPYC)."]}}